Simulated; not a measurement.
{"formula": "CsPaOS2", "space_group": "P2_1/m", "property": "spin–orbit splittings at the band edges", "method": {"name": "r²SCAN with spin–orbit coupling", "program": "dft", "known_error": "In our tests on 11 semiconductors with no atom heavier than tellurium, r²SCAN's split-off energies were typically 5% under the measured ones (in Carrier and Wei, arXiv:cond-mat/0403409), while its gaps are usually too narrow, and its spin splittings have had only one test against measurement (Sakano et al., arXiv:1205.3005)."}, "notes": ["The bands, and so the gap, were made self-consistent with spin–orbit coupling, with no atom moved.", "The crystal has an inversion, which with time reversal keeps every level twofold, so no band's spins are split.", "Coordinates of k are in the reciprocal axes of the conventional cell.", "The remaining notes are on the crystal's structure and ground state.", "Few compounds of Pa have been made, so a missing competing phase is likelier than usual.", "The gap in r²SCAN+rVV10 is typically 20 to 30% too narrow, by our tests.", "With spin–orbit coupling a gap in r²SCAN+rVV10 is usually too narrow, so it needn't be nearer the real one than the gap without."], "values": {"r²SCAN_gap_without_the_coupling_eV": 2.5, "r²SCAN_gap_with_the_coupling_eV": 2.32, "valence_top_at": "zone-boundary point k = (0.5, 0, 0)", "conduction_bottom_at": "near k = (0, 0.4, 0.5)", "valence_spin_splitting_meV": 0, "valence_spin_splitting_coefficient_α_eV_Å": 0, "conduction_spin_splitting_meV": 0, "conduction_spin_splitting_coefficient_α_eV_Å": 0}, "structure": {"cell": {"a": 8.063, "b": 4.16, "c": 9.122, "beta": 105.74}, "sites": [["Cs", "2e", 0.1927, 0.25, 0.3105], ["Pa", "2e", 0.3171, 0.25, 0.8266], ["O", "2e", 0.0771, 0.25, 0.7745], ["S", "2e", 0.6538, 0.25, 0.3521], ["S", "2e", 0.6679, 0.25, 0.9629]], "relaxed_in": "r²SCAN+rVV10", "starting_structure": "a calculated one from the Alexandria database"}, "ground_state": {"method": "r²SCAN+rVV10", "program": "dft", "energy_above_hull_meV_per_atom": 39, "magnetic_order": "none"}, "notes_on_the_results": {"notes": ["Without the coupling, neither edge is a threefold level that lies clear of the other bands, so no split-off energy is given."]}, "run_times": {"this_property": ["r²SCAN single point, 2 runs (10 atoms): 9 s (36 k-points) and 21 s (144 k-points) on 4 vCPUs.", "r²SCAN single point with band energies (10 atoms, 36 k-points, bands at 84 k-points): 6 s on 16 vCPUs (AMD EPYC).", "r²SCAN single point with band energies (10 atoms, 36 k-points, bands at 36 k-points): 18 s on 4 vCPUs (Intel Xeon).", "r²SCAN+SOC single point with band energies (10 atoms, 36 k-points, with a search for the band edges over many further k-points): 30 s on 16 vCPUs (Intel Xeon).", "Together these used 13 vCPU-minutes."]}}